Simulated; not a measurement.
{"formula": "Zn3TeO6", "space_group": "R-3", "property": "band gap", "method": {"name": "HSE06, without phonons or spin–orbit coupling, but for the values that name the coupling", "program": "dft", "known_error": "In our tests on 31 oxides and halides of Zn, Cd, Ga, In, Ge, Sn or Sb, HSE06's gap was nearly always narrower than the measured one, by 0.55 eV on average."}, "notes": ["The change that spin–orbit coupling makes to the gap is from HSE06 made self-consistent with it.", "Coordinates of k are in the reciprocal axes of the conventional cell."], "caution": "The crystal's structure or ground state is in some doubt; see the notes after the results.", "structure": {"cell": {"a": 8.585, "c": 10.537}, "sites": [["Zn", "18f", 0.0383, 0.26, 0.2168], ["Te", "3a", 0, 0, 0], ["Te", "3b", 0, 0, 0.5], ["O", "18f", 0.0238, 0.1862, 0.8853], ["O", "18f", 0.0334, 0.2029, 0.4013]], "relaxed_in": "r²SCAN", "starting_structure": "a calculated one from the Alexandria database"}, "values": {"band_gap_eV": 3.33, "gap_type": "indirect", "valence_top_at": "zone-boundary point k = (0, 0.5, 1)", "conduction_bottom_at": "Γ", "least_direct_gap_eV": 3.51, "least_direct_gap_at": "Γ", "band_gap_with_spin_orbit_eV": 3.34, "least_direct_gap_with_spin_orbit_eV": 3.51}, "ground_state": {"method": "r²SCAN", "program": "dft", "energy_above_hull_meV_per_atom": 30, "band_gap_eV": 2.12, "band_gap_with_spin_orbit_eV": 2.12, "magnetic_order": "none"}, "notes_on_the_results": {"notes": ["The remaining notes are on the crystal's structure and ground state.", "The crystal lies 30 meV per atom above another structure of this formula, one built by analogy with a form of Zn₂CoTeO₆, in space group C2/c.", "Another structure of this formula, a measured one (COD 2211529) in space group C2/c, lies 24 meV per atom below the crystal."]}, "run_times": {"this_property": ["HSE06 single point with band energies, 2 runs (20 atoms): 23 s (3×3×3 k-mesh, bands at 1 k-point) and 36 s (54 k-points, bands at 2 k-points) on 16 vCPUs (Intel Xeon).", "HSE06+SOC single point with band energies (20 atoms, 3×3×3 k-mesh, bands at 1 k-point): 1.8 min on 32 vCPUs (Intel Xeon).", "Together these used 74 vCPU-minutes."]}}